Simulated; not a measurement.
{"formula": "Ag2TeSe3", "space_group": "Cc", "property": "relaxed structure and formation energy", "method": {"name": "r²SCAN+rVV10", "program": "dft", "known_error": "On compounds with a large volume per atom in our tests, it missed measured formation enthalpies by 0.06 eV per atom and volumes by 1.7% on average. Its competing phases and elements may have used any of our builds. Put on one zero, their energies agreed within 0.13 meV per atom in nine of ten, but about one magnetic run in fifty ended in another state."}, "notes": ["A learned potential took the relaxation's first steps, and DFT finished it. No distortion of lower symmetry was looked for, except any that an order of spins or orbitals brings, so the crystal may be unstable against one.", "The values with spin–orbit coupling rest on a further run, with no atom moved. All the others leave it out.", "The hull is built from a list of measured and predicted phases of these elements, in the same method. Most of those were relaxed by a learned potential and then loosely by DFT, which in a few left the potential's cell as it was.", "In our tests the cohesive energies of 22 transition metals missed by 0.4 eV per atom on average, and a compound carries its elements' errors in proportion.", "A label such as Ag1 counts that element's sites, in the structure's order.", "The formation energy is relative to fcc Ag, trigonal Te and trigonal Se.", "r²SCAN+rVV10 puts Cu's and Ag's filled d levels too high, so such a compound's gap is typically 0.6 to 1.1 eV too narrow, and can close."], "caution": "Some of these results are doubtful; see the notes after them.", "values": {"formation_energy_eV_per_atom": -0.076, "energy_above_hull_meV_per_atom": 4, "cohesive_energy_eV_per_atom": 2.9, "band_gap_eV": 0.0, "states_at_fermi_level_per_eV_per_atom": 0.06, "unenhanced_sommerfeld_coefficient_mJ_per_K2_per_mol_of_atoms": 0.14, "density_g_per_cm3": 7.05, "volume_Å3_per_atom": 22.77, "magnetic_order": "none", "formation_energy_with_spin_orbit_eV_per_atom": -0.071, "band_gap_with_spin_orbit_eV": 0.0, "states_at_fermi_level_with_spin_orbit_per_eV_per_atom": 0.07, "dimensions_of_bonding": 3, "is_polar": true, "nearest_neighbours_Å": {"Te–Se": 2.66, "Ag–Se": 2.7}, "neighbours": {"Ag1": "6 Se at 2.70 to 2.93 Å [AgSe₆ octahedron, angles 85 to 94°]", "Ag2": "6 Se at 2.70 to 2.95 Å [AgSe₆ octahedron, angles 83 to 100°]", "Te": "6 Se at 2.66 to 3.06 Å [TeSe₆ octahedron, uneven bonds, angles 85 to 97°]", "Se1": "4 Ag at 2.70 to 2.91 Å and 2 Te at 2.70 and 3.02 Å", "Se2": "2 Te at 2.66 and 3.06 Å and 4 Ag at 2.70 to 2.95 Å", "Se3": "2 Te at 2.68 and 2.95 Å and 4 Ag at 2.81 to 2.93 Å"}, "shortest_distances_of_other_pairs_Å": {"Ag–Ag": 3.88}, "lowest_mixture_of_other_formulas": [{"formula": "AgSe2", "space_group": "Pa-3", "share_of_atoms": 0.5, "formation_energy_eV_per_atom": -0.088, "structure_is_by_analogy": true}, {"formula": "Ag2Se", "space_group": "P2_12_12_1", "share_of_atoms": 0.25, "formation_energy_eV_per_atom": -0.125, "structure_is_from": "the Materials Project"}, {"formula": "Te2Se", "space_group": "C2", "share_of_atoms": 0.25, "formation_energy_eV_per_atom": -0.019, "structure_is_from": "our own calculations"}], "energy_above_that_mixture_meV_per_atom": 4}, "structure": {"cell": {"a": 6.919, "b": 12.022, "c": 7.983, "beta": 124.62}, "sites": [["Ag", "4a", 0, 0.003, 0], ["Ag", "4a", -0.0092, 0.3349, 0.5084], ["Te", "4a", 0.0079, 0.33, 0.014], ["Se", "4a", 0.4813, 0.3443, 0.2291], ["Se", "4a", 0.4883, -0.0056, 0.2264], ["Se", "4a", 0.4897, 0.3229, 0.7483]], "relaxed_in": "r²SCAN+rVV10", "before_relaxation": {"source": "a calculated one from the Alexandria database", "space_group": "Cc", "cell": {"a": 7.253, "b": 12.153, "c": 8.295, "beta": 115.27}, "sites": [["Ag", "4a", 0, 0.0343, 0], ["Ag", "4a", 0.05, 0.294, 0.5482], ["Te", "4a", 0.009, 0.3574, 0.0235], ["Se", "4a", 0.4022, 0.3794, 0.1764], ["Se", "4a", 0.4104, 0.0288, 0.1447], ["Se", "4a", 0.4599, 0.2939, 0.7205]]}}, "notes_on_the_results": {"notes": ["The states at the Fermi level are averaged over about 0.1 eV. Its bands overlap so little that this average may be what gives it most of them, so they and the Sommerfeld coefficient are only rough.", "The crystal's relaxation moved far from the starting structure.", "Through its 6 Se, each Ag shares edges with 7 Ag and 5 Te, and corners with 4 Ag (Ag–Se–Ag 171 to 176°) and 2 Te. Through its 6 Se, Te shares edges with 10 Ag and 2 Te, and corners with 4 Ag and 2 Te (Te–Se–Te 174°).", "Another structure of this formula, one built by analogy with a form of Ag₂TeS₃, in space group C2/c, lies 1 meV per atom above the crystal, which counts as a tie, and its volume is about 2% smaller.", "No lower state came from starting with parallel spins.", "It has no gap, as the valence and conduction bands overlap, by at least 0.13 eV.", "With spin–orbit coupling it has no gap, as the valence and conduction bands overlap by at least 0.14 eV. Without it there is none, as they overlap by at least 0.13 eV. The two overlaps come from different k-points, so a change in them needn't all be the coupling's."]}, "run_times": {"relaxation_and_ground_state": ["The learned potential PET-MAD, first guess at the structure, which DFT may not use (12 atoms): 10 s on 4 vCPUs (Intel Xeon).", "r²SCAN+rVV10 single point (12 atoms, 32 k-points, spin-polarised): 25 s on 4 vCPUs (AMD EPYC).", "r²SCAN+rVV10 single point, 4 runs (12 atoms): from 11 s (5×5×5 k-mesh, light settings) to 25 s (7×7×7 k-mesh) on 16 vCPUs (AMD EPYC), summing to 73 s.", "r²SCAN+rVV10 relaxation, 2 runs (12 atoms): 36 s (32 k-points, 16 steps) and 66 s (160 k-points, 8 steps) on 16 vCPUs (AMD EPYC).", "r²SCAN+rVV10 single point with band energies, 3 runs (12 atoms, 192 k-points): from 33 s (bands at 67 k-points) to 45 s (bands at 272 k-points) on 16 vCPUs (AMD EPYC), summing to 1.9 min.", "r²SCAN+rVV10 single point with density of states (12 atoms, 80 k-points, 640-point k-mesh for the density of states): 42 s on 16 vCPUs (AMD EPYC).", "r²SCAN+rVV10+SOC single point with density of states (12 atoms, 80 k-points, 640-point k-mesh for the density of states): 6.4 min on 16 vCPUs (AMD EPYC).", "r²SCAN+rVV10+SOC single point with band energies (12 atoms, 80 k-points, bands at 13 k-points): 39 s on 16 vCPUs (AMD EPYC).", "Together these used 3.4 vCPU-hours."]}}